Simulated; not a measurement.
{"formula": "La2Ir4CuGe3", "space_group": "P-4m2", "property": "plasma frequency and Fermi velocity", "method": {"name": "r²SCAN", "program": "The DFT code and BoltzTraP2 26.3.1", "known_error": "In our tests on 28 metals, its plasma frequencies missed the measured ones by 13% in the median and were mostly too high, most of all in the magnets Fe and FeSn, at 1.7 and 2.6 times the measured."}, "notes": ["BoltzTraP2 interpolated the bands from 276 irreducible k-points. The sums over the Fermi surface are at 300 K, without spin–orbit coupling. The plasma frequency is Drude's, unscreened. All electrons are taken to have one mean free path λ, which isn't calculated. Correlations that make electrons heavier are left out."], "values": {"plasma_frequency_eV": 3.24, "rms_fermi_velocity_1e5_m_per_s": 3.88, "resistivity_times_mean_free_path_1e-16_ohm_m2": 19.6, "lowest_plasma_frequency_eV": 1.99, "highest_plasma_frequency_eV": 3.71, "resistivity_times_mean_free_path_along_best_axis_1e-16_ohm_m2": 15.4, "resistivity_times_mean_free_path_along_worst_axis_1e-16_ohm_m2": 42.6}, "structure": {"cell": {"a": 4.222, "c": 10.338}, "sites": [["La", "2g", 0, 0.5, 0.2571], ["Ir", "1a", 0, 0, 0], ["Ir", "1b", 0.5, 0.5, 0], ["Ir", "2g", 0, 0.5, 0.6328], ["Cu", "1c", 0.5, 0.5, 0.5], ["Ge", "1d", 0, 0, 0.5], ["Ge", "2g", 0, 0.5, 0.8719]], "relaxed_in": "r²SCAN", "starting_structure": "a calculated one from the Alexandria database"}, "ground_state": {"method": "r²SCAN", "program": "dft", "energy_above_hull_meV_per_atom": 19, "magnetic_order": "none"}, "notes_on_the_results": {"notes": ["The plasma frequency is 3.71 eV in the ab plane and 1.99 along c, with a root mean square of 3.24. On their own k-mesh, these sums have 0.49 states per eV and atom at the Fermi level.", "The resistivity times λ is 15.4 × 10⁻¹⁶ Ω m² in the ab plane and 42.6 along c, with a harmonic mean of 19.6."]}, "run_times": {"this_property": ["r²SCAN single point with band energies (10 atoms, 256 k-points, bands at 50 k-points): 28 s on 4 vCPUs (AMD EPYC).", "r²SCAN single point with band energies, 4 runs (10 atoms, 256 k-points): from 12 s (bands at 126 k-points) to 33 s (bands at 276 k-points) on 16 vCPUs, summing to 1.7 min.", "BoltzTraP2, band interpolation and Boltzmann transport, 3 runs (10 atoms, 6 bands): from 2 s (50 irreducible k-points) to 4 s (276 irreducible k-points) on 4 vCPUs (AMD EPYC), summing to 9 s.", "Together these used 30 vCPU-minutes."]}}